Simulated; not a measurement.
{"formula": "Na2PaU2S6", "space_group": "C2/m", "property": "electric field gradients and quadrupole couplings", "method": {"name": "r²SCAN+rVV10", "program": "dft", "known_error": "In our tests on 74 crystals, none a known magnet or with a U, 83 quadrupole couplings lay typically 10% from the measured ones, but small ones can be far off, and in four salts with nearly degenerate d orbitals Fe's Mössbauer splittings were mostly 1.6 to 3 times too large."}, "notes": ["The gradients are for atoms at rest. Vzz is the tensor's principal value of largest size. A coupling is the size of eQVzz/h, for the isotope's tabulated quadrupole moment Q (Stone, IAEA, INDC(NDS)-0833, 2021). A site's number counts its element's sites in the structure's order.", "Spin–orbit coupling is left out, which can move the gradients at and beside Pa and U. In our tests it moved some heavy elements' by next to nothing, and Bi's in Bi₂Se₃ by over half.", "The gradients are those of the magnetic state, whose order, uneven filling of the orbitals or slight distortion can give a site a gradient or an asymmetry that the structure's symmetry forbids. Where it makes a site's atoms differ, the largest is given. An NQR line leaves out the hyperfine field of that order, which would split it.", "The remaining notes are on the crystal's structure and ground state.", "Few compounds of Pa have been made, so a missing competing phase is likelier than usual.", "A partly filled 5f shell has several states in r²SCAN, and a calculation can end in one that is up to 0.1 eV per atom above the lowest, with another gap and another ranking of the magnetic orders.", "The ground state's moments on protactinium and uranium are the spins alone, without the orbital moments that spin–orbit coupling brings. The real moments on protactinium and uranium, and their order, may be quite different, or they may vanish.", "r²SCAN puts the filled 5f levels of protactinium and uranium too high and the empty ones too low, so the real gap may be much wider than r²SCAN's.", "r²SCAN+rVV10 can choose the wrong magnetic order, or give one to a crystal that really has none."], "caution": "The crystal's structure or ground state is in some doubt; see the notes after the results.", "values": {"sites": {"Na": {"Vzz_1e21_V_per_m2": -0.106, "asymmetry": 0.11, "Vzz_axis": "at 25° to its shortest bond (to S)", "isotope": "23Na", "quadrupole_coupling_size_MHz": 0.267, "highest_NQR_line_MHz": 0.134}, "Pa": {"Vzz_1e21_V_per_m2": null}, "U": {"Vzz_1e21_V_per_m2": null}, "S1": {"Vzz_1e21_V_per_m2": -1.64, "asymmetry": 0.01, "isotope": "33S", "quadrupole_coupling_size_MHz": 2.75, "highest_NQR_line_MHz": 1.37}, "S2": {"Vzz_1e21_V_per_m2": 0.77, "asymmetry": 0.75, "isotope": "33S", "quadrupole_coupling_size_MHz": 1.29, "highest_NQR_line_MHz": 0.703}}}, "structure": {"cell": {"a": 6.999, "b": 12.055, "c": 6.994, "beta": 109.28}, "sites": [["Na", "4g", 0, 0.1684, 0], ["Pa", "2c", 0, 0, 0.5], ["U", "4h", 0, 0.3358, 0.5], ["S", "4i", 0.245, 0, 0.2667], ["S", "8j", 0.2379, 0.166, 0.7303]], "relaxed_in": "r²SCAN+rVV10", "starting_structure": "a calculated one from the Alexandria database"}, "ground_state": {"method": "r²SCAN+rVV10", "program": "dft", "energy_above_hull_meV_per_atom": 76, "magnetic_order": "ferromagnetic", "kind_of_order_is_decided_in_this_method": false}, "notes_on_the_results": {"notes": ["In 10²¹ V/m², Vzz comes out as +12.1 (asymmetry 0.63) at Pa and +15.9 (asymmetry 0.12) at U. That isn't given as a value, since the f shell may be partly filled, and this calculation can't be relied on for which of its orbitals are filled.", "The remaining notes are on the crystal's structure and ground state.", "The magnetic order is undecided, since the lowest states are too close to rank with confidence.", "The gap depends on the order: in r²SCAN+rVV10 and on the same k-points, another state, with opposed spins and no net moment, has a gap of 0.27 eV."]}, "run_times": {"this_property": ["r²SCAN+rVV10 single point with electric field gradients, 2 runs (11 atoms, spin-polarised): 2.3 min (288 k-points) and 6.1 min (9×9×9 k-mesh) on 16 vCPUs (Intel Xeon)."]}}